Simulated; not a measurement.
{"formula": "Ca3H5Br", "space_group": "Cmcm", "property": "orbital make-up of the electronic states", "method": {"name": "r²SCAN, with Löwdin's projections of the states", "program": "our DFT code", "known_error": "In our tests on 61 crystals, our DFT code and VASP agreed within 0.05 eV on a centre and 1 point on a share nine times in ten, but another choice of orbitals often changes a share by 10 to 60% of itself, and typically moves a centre by 0.1 eV, or by 0.3 for an early metal's d and 0.7 for a metal's p."}, "notes": ["Our DFT code projects the states on free atoms' orbitals, made orthogonal by Löwdin's method, and our own script averages over energy, so counts and shares are approximate.", "A shell's centre is the mean energy of the middle 80% of its filled states, over all its element's atoms, and its marks are the means around their 10% and 90% points. Its count includes its share of the bonds, so a formally empty shell has one too.", "Energies are from the valence-band top, and states are counted down to −12 eV, or −17 for Br 4p. A shell may have gaps between its marks, so its centre is a mean and needn't be a level. Weight in a distant band can pull a mark far out, and the centre too.", "The shares of the highest filled and the lowest empty state are means over any states that are degenerate with them. Those within 0.3 eV can differ, since a flatter band nearby can outweigh that state.", "The rest of the states lies in shells that aren't named, such as most elements' outer s, or in no orbital, as between the atoms. Most metals' empty p shells aren't projected on, so their neighbours' counts and shares take in part of that weight.", "The empty d shell of Ca is projected on for the shares, and not for the counts.", "The d shell of Ca is wide enough to take in part of the neighbours' states, so its weight in the filled states can be too high.", "These states are calculated without spin–orbit coupling, which would split Br 4p.", "The remaining notes are on the crystal's structure and ground state.", "The gap in r²SCAN is typically 20 to 30% too narrow, by our tests."], "values": {"filled_shells": {"H 1s": {"electrons_per_atom": 1.7, "centre_eV": -2.42, "lower_mark_eV": -4.3, "upper_mark_eV": -1.1}, "Br 4p": {"electrons_per_atom": 5.7, "centre_eV": -4.05, "lower_mark_eV": -5.1, "upper_mark_eV": -2.9}}, "shares_within_0.3_eV_of_the_valence_band_top_percent": {"H 1s": 70, "Ca 3d": 27, "Br 4p": 1, "the rest": 1}, "shares_within_0.3_eV_of_the_conduction_band_bottom_percent": {"Ca 3d": 73, "H 1s": 3, "Br 4p": 2, "the rest": 22}, "shares_of_the_highest_filled_state_percent": {"H 1s": 72, "Ca 3d": 25, "Br 4p": 2, "the rest": 1}, "shares_of_the_lowest_empty_state_percent": {"Ca 3d": 69, "H 1s": 4, "Br 4p": 1, "the rest": 26}}, "structure": {"cell": {"a": 3.752, "b": 12.339, "c": 10.989}, "sites": [["Ca", "4c", 0, 0.087, 0.25], ["Ca", "8f", 0, 0.3759, 0.0375], ["H", "4a", 0, 0, 0], ["H", "8f", 0, 0.1928, 0.0658], ["H", "8f", 0, 0.4569, 0.6419], ["Br", "4c", 0, 0.8328, 0.25]], "relaxed_in": "r²SCAN", "starting_structure": "a calculated one from the Alexandria database"}, "ground_state": {"method": "r²SCAN", "program": "our DFT code", "energy_above_hull_meV_per_atom": 21, "magnetic_order": "none"}, "run_times": {"this_property": ["Our DFT code, r²SCAN single point with density of states, 2 runs (18 atoms, 147 k-points, 1,280-point k-mesh for the density of states): 36 to 37 s each on 16 vCPUs (Intel Xeon).", "Of these, the runs added for the analysis of the shells (methods run: r²SCAN) used 9.9 vCPU-minutes.", "Of these, the runs added for the analysis of the band edges (methods run: r²SCAN) used 9.6 vCPU-minutes.", "A calculation may also rest on runs that weren't added for it."]}}